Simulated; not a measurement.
{"formula": "Ti12InGa3", "space_group": "Pmmm", "property": "magnetic ground state among collinear orders", "method": {"name": "r²SCAN", "program": "dft", "known_error": "On metals with no moment on V to Ni or in an f shell in our tests, it told rightly whether a magnet has a net moment or is an antiferromagnet in 4 of 7, gave moments to 7 of 18 that have no magnetic order, and made weak magnets' moments several times too large. Its competing phases and elements may have used any of our builds. Put on one zero, their energies agreed within 0.13 meV per atom in nine of ten, but about one magnetic run in fifty ended in another state."}, "notes": ["The moments are spins alone, and a site's is that within a sphere whose radius is about 0.4 of its atom's shortest bond.", "A label such as Ti3 counts that element's sites, in the structure's order.", "r²SCAN can give a metal moments that are too large, or that the real one lacks, and can choose the wrong order."], "caution": "Some of these results are doubtful; see the notes after them.", "values": {"magnetic_order": "antiferromagnetic", "kind_of_order_is_decided_in_this_method": true, "net_moment_μB_per_formula_unit": 0.0, "site_moments_μB": {"Ti3": [0.63, -0.63], "Ti4": [0.26, -0.26], "Ti5": [0.61, -0.61], "Ga1": [0.05, -0.05]}, "list_of_orders": [{"order": "the ground state's order (spins opposed in none of the Ti4–Ti4 pairs at 2.49 Å, all of the Ti3–Ti4 pairs at 2.53 Å, all of the Ti5–Ti5 pairs at 2.53 Å and none at 2.57 Å)", "energy_meV_per_magnetic_atom": -10.4}, {"order": "spins opposed in all of the Ti4–Ti4 pairs at 2.49 Å, all of the Ti3–Ti4 pairs at 2.53 Å, all of the Ti5–Ti5 pairs at 2.53 Å and none at 2.57 Å", "energy_meV_per_magnetic_atom": -8.7}, {"order": "spins opposed in half of the Ti2–Ti2 pairs at 2.55 Å (0.6 μB on only 1/3 of the Ti)", "energy_meV_per_magnetic_atom": -7.5}, {"order": "parallel spins (0.3 μB on only 2/3 of the Ti)", "energy_meV_per_magnetic_atom": 0}]}, "structure": {"cell": {"a": 5.123, "b": 5.12, "c": 10.207}, "sites": [["Ti", "2m", 0, 0.244, 0], ["Ti", "2n", 0, 0.2506, 0.5], ["Ti", "2s", 0.5, 0, 0.1278], ["Ti", "2s", 0.5, 0, 0.3763], ["Ti", "4x", 0.2499, 0.5, 0.2572], ["In", "1f", 0.5, 0.5, 0], ["Ga", "1h", 0.5, 0.5, 0.5], ["Ga", "2q", 0, 0, 0.2509]], "relaxed_in": "r²SCAN", "starting_structure": "a calculated one from the Alexandria database"}, "ground_state": {"method": "r²SCAN", "program": "dft", "energy_above_hull_meV_per_atom": 18}, "notes_on_the_results": {"notes": ["By their coarse meshes of k-points, the list's energies can be several meV off.", "Spins are opposed in half of the Ti5–Ti5 pairs at 2.56 Å and in all of the Ti3–Ti3 pairs at 2.61 Å.", "This is the lowest state found from 50 collinear starts. The list's distances and energies, per magnetic atom, are from rougher runs with fewer k-points, on the structure relaxed from parallel spins. With the two compared states relaxed and with the full k-points, this state lies 12.4 meV per magnetic atom below the state that parallel spins led to. The list leaves out further states, from −7.3 up. The atoms that count as magnetic here are half of the Ti."]}}